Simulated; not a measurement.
{"formula": "RbZn2(BO3)Cl2", "space_group": "R32", "property": "electronic permittivity and Born charges", "method": {"name": "HSE06 perturbation theory, with the ions held, on the structure from r²SCAN", "program": "dft", "known_error": "In our tests of HSE06 on 19 crystals without moments, the electronic permittivity was typically 2% from the measured one, and at worst 35% too low."}, "notes": ["The indices and the reflectance, at normal incidence, hold well below the gap and above the vibrations, and the polarisability is by Clausius and Mossotti's relation. A single permittivity is a mean over directions, and the single index and the reflectance follow from the mean electronic permittivity. The principal indices are listed lowest first, and the birefringence is their spread.", "Tensors have x along a and y in the plane of a and b, and a Born tensor is that of the atom at its site's listed position, with a row for each direction of the field.", "The structure's stability wasn't tested in HSE06.", "The remaining notes are on the crystal's structure and ground state.", "The gap in r²SCAN is typically 20 to 30% too narrow, by our tests."], "structure": {"cell": {"a": 4.972, "c": 27.379}, "sites": [["Rb", "3a", 0, 0, 0], ["Zn", "6c", 0, 0, 0.1926], ["B", "3b", 0, 0, 0.5], ["O", "9e", 0.7236, 0, 0.5], ["Cl", "6c", 0, 0, 0.275]], "relaxed_in": "r²SCAN", "starting_structure": "a calculated one from the Open Quantum Materials Database"}, "values": {"electronic_permittivity": 2.33, "refractive_index": 1.53, "principal_refractive_indices": [1.524, 1.526, 1.526], "birefringence": 0.002, "reflectance_below_the_gap": 0.043, "electronic_polarisability_Å3_per_formula_unit": 14.3, "electronic_permittivity_tensor": [[2.33, 0, 0], [0, 2.33, 0], [0, 0, 2.32]], "born_charges_e": [{"site": "Rb", "mean": 1.18, "tensor": [[1.19, 0, 0], [0, 1.19, 0], [0, 0, 1.16]]}, {"site": "Zn", "mean": 2.02, "tensor": [[2.01, -0.02, 0], [0.02, 2.01, 0], [0, 0, 2.05]]}, {"site": "B", "mean": 2.08, "tensor": [[2.9, 0, 0], [0, 2.9, 0], [0, 0, 0.45]]}, {"site": "O", "mean": -1.76, "tensor": [[-2.67, 0, 0], [0, -1.65, -0.32], [0, -0.34, -0.98]]}, {"site": "Cl", "mean": -1.01, "tensor": [[-0.82, 0, 0], [0, -0.82, 0], [0, 0, -1.39]]}]}, "ground_state": {"method": "r²SCAN", "program": "dft", "energy_above_hull_meV_per_atom": 0, "magnetic_order": "none"}, "run_times": {"this_property": ["HSE06 single point (9 atoms, 16 k-points): 9 s on 16 vCPUs (AMD EPYC).", "HSE06 DFPT permittivity and Born charges with their ground state (9 atoms, 16 k-points, 16-point k-mesh for the field's response in a reduced basis, 72-point k-mesh for the sum of the electric susceptibility, 3×3×3 k-mesh for the exact exchange in that response): 8.4 min on 32 vCPUs (AMD EPYC).", "Together these used 4.5 vCPU-hours."]}}